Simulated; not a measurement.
{"formula": "CrUOSe2", "space_group": "C2/m", "property": "relaxed structure and formation energy", "method": {"name": "r²SCAN", "program": "dft", "known_error": "On compounds of Pa to Cm in our tests, with or without rVV10, it missed over 50 measured formation enthalpies by 0.07 to 0.08 eV per atom and 147 volumes by 2.2% on average. Its competing phases and elements may have used any of our builds. Put on one zero, their energies agreed within 0.13 meV per atom in nine of ten, but about one magnetic run in fifty ended in another state."}, "notes": ["A learned potential took the relaxation's first steps, and DFT finished it. No distortion of lower symmetry was looked for, except any that an order of spins or orbitals brings, so the crystal may be unstable against one.", "The values with spin–orbit coupling rest on a further run, with no atom moved and the spins started along c. All the others leave it out. With Pa to Cm we haven't tested the coupling's effect on the formation energy against measurement, and it can differ much between functionals and between programs.", "The hull is built from a list of measured and predicted phases of these elements, in the same method. Most of those were relaxed by a learned potential and then loosely by DFT, which in a few left the potential's cell as it was.", "In our tests the cohesive energies of 22 transition metals missed by 0.4 eV per atom on average, and a compound carries its elements' errors in proportion.", "In our tests the cohesive energies of Th to Cm missed by up to 1 eV per atom.", "The states at the Fermi level are averaged over about 0.1 eV.", "A label such as Cr1 counts that element's sites, in the structure's order.", "Our list of phases has no other structure of this formula, so none was compared.", "A partly filled 5f shell has several states in r²SCAN, and a calculation can end in one that is up to 0.1 eV per atom above the lowest, with another gap and another ranking of the magnetic orders.", "The moments on uranium are the spins alone, without the orbital moment, which opposes the spin and is usually as large or larger. The real moments on uranium, and their order, may be quite different, or they may vanish.", "Uranium has no stable isotope, so this crystal is radioactive.", "r²SCAN puts the filled 5f levels of uranium too high and the empty ones too low, which can close a gap, and then makes its magnetic order unreliable.", "Without a U, r²SCAN can turn an insulating sulfide or selenide with moments into a metal, as r²SCAN did GaV₄S₈ in our tests, though most such metals had no gap in HSE06 either.", "r²SCAN can give a metal moments that are too large, or that the real one lacks, and can choose the wrong order.", "r²SCAN puts the magnetic metals Cr, Fe and Co too low in energy beside many of their compounds, so this crystal's energy above the hull may be too high."], "structure": {"cell": {"a": 11.521, "b": 3.829, "c": 8.345, "beta": 91.51}, "sites": [["Cr", "2a", 0, 0, 0], ["Cr", "2d", 0, 0.5, 0.5], ["U", "4i", 0.2296, 0, 0.3019], ["O", "4i", 0.331, 0, 0.5589], ["Se", "4i", 0.0515, 0, 0.7035], ["Se", "4i", 0.3565, 0, 0.9624]], "relaxed_in": "r²SCAN", "before_relaxation": {"source": "a guess, made by putting other elements into another crystal's structure, and relaxing or resizing it with learned potentials", "space_group": "C2/m", "cell": {"a": 11.461, "b": 3.837, "c": 8.356, "beta": 91.31}, "sites": [["Cr", "2a", 0, 0, 0], ["Cr", "2d", 0, 0.5, 0.5], ["U", "4i", 0.2292, 0, 0.303], ["O", "4i", 0.3302, 0, 0.561], ["Se", "4i", 0.0513, 0, 0.704], ["Se", "4i", 0.3567, 0, 0.9643]]}}, "values": {"formation_energy_eV_per_atom": -1.887, "energy_above_hull_meV_per_atom": 21, "cohesive_energy_eV_per_atom": 5.26, "band_gap_eV": 0.0, "states_at_fermi_level_per_eV_per_atom": 0.63, "unenhanced_sommerfeld_coefficient_mJ_per_K2_per_mol_of_atoms": 1.47, "density_g_per_cm3": 8.37, "volume_Å3_per_atom": 18.4, "magnetic_order": "ferromagnetic", "kind_of_order_is_decided_in_this_method": true, "net_moment_μB_per_formula_unit": 6.0, "formation_energy_with_spin_orbit_eV_per_atom": -1.87, "band_gap_with_spin_orbit_eV": 0.0, "states_at_fermi_level_with_spin_orbit_per_eV_per_atom": 0.67, "dimensions_of_bonding": 3, "is_polar": false, "nearest_neighbours_Å": {"Cr–O": 2.02, "U–O": 2.36, "Cr–Se": 2.54}, "neighbours": {"Cr1": "6 Se (4 at 2.54 and 2 at 2.56 Å) [CrSe₆ octahedron, angles 82 to 98°]", "Cr2": "2 O at 2.02 Å (180° apart) and 4 Se at 2.62 Å [CrO₂Se₄ octahedron, angles 86 to 94°]", "U": "3 O (2 at 2.36 and 1 at 2.42 Å) and 6 Se at 3.07 to 3.24 Å [1 more Se at 3.98 Å]", "O": "1 Cr at 2.02 Å and 3 U (2 at 2.36 and 1 at 2.42 Å)", "Se1": "3 Cr (1 at 2.56 and 2 at 2.62 Å) and 3 U (2 at 3.17 and 1 at 3.24 Å)", "Se2": "2 Cr at 2.54 Å (98° apart) and 3 U (2 at 3.07 and 1 at 3.22 Å)"}, "shortest_distances_of_other_pairs_Å": {"Cr–U": 3.49, "Cr–Cr": 3.83, "U–U": 3.83}, "lowest_mixture_of_other_formulas": [{"formula": "U4O4Se3", "space_group": "Pbam", "share_of_atoms": 0.55, "formation_energy_eV_per_atom": -2.812, "structure_is_by_analogy": true}, {"formula": "Cr3Se4", "space_group": "C2/m", "share_of_atoms": 0.438, "formation_energy_eV_per_atom": -0.826, "structure_is_from": "the Materials Project"}, {"formula": "Cr", "share_of_atoms": 0.013}], "energy_above_that_mixture_meV_per_atom": 21}, "notes_on_the_results": {"notes": ["Through its 6 Se, Cr1 shares faces with 2 U, edges with 2 Cr and 4 U, and corners with 4 Cr (Cr–Se–Cr 125°) and 4 U. Through its 2 O and 4 Se, Cr2 shares faces with 2 U, edges with 2 Cr and 4 U, and corners with 4 Cr (Cr–Se–Cr 125°) and 4 U. Through its 3 O and 6 Se, U shares faces with 2 Cr and 2 U, edges with 4 Cr and 4 U, and corners with 4 Cr and 4 U.", "The formation energy is relative to antiferromagnetic bcc Cr, α-U, O₂ molecules and trigonal Se.", "The relaxed crystal is itself among the listed phases, one built by analogy with a form of CeCrOSe₂."]}, "run_times": {"relaxation_and_ground_state": ["The learned potential PET-OMat, first guess at the structure, which DFT may not use (10 atoms): 8 s on 4 vCPUs (AMD EPYC).", "r²SCAN single point (10 atoms, 48 k-points, spin-polarised): 29 s on 4 vCPUs (AMD EPYC).", "r²SCAN single point, 15 runs (spin-polarised): from 23 s (10 atoms, 240 k-points, light settings) to 33 min (40 atoms, 160 k-points) on 16 vCPUs, summing to 56 min.", "r²SCAN relaxation, 5 runs (spin-polarised): from 2.2 min (10 atoms, 240 k-points, 8 steps) to 14 min (20 atoms, 120 k-points, 7 steps) on 16 vCPUs, summing to 35 min.", "r²SCAN single point, 4 runs (20 atoms, 120 k-points, spin-polarised, light settings): 26 to 79 s each on 16 vCPUs, summing to 3.0 min.", "r²SCAN single point with band energies, 2 runs (10 atoms, 640 k-points, spin-polarised): 76 s (bands at 314 k-points) and 1.7 min (bands at 15 k-points) on 16 vCPUs.", "r²SCAN single point with density of states (10 atoms, 96 k-points, 768-point k-mesh for the density of states, spin-polarised): 38 s on 16 vCPUs (Intel Xeon).", "r²SCAN+SOC single point with density of states (10 atoms, 96 k-points, 768-point k-mesh for the density of states): 49 s on 16 vCPUs (AMD EPYC).", "Together these used 26 vCPU-hours."]}}